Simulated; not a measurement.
{"fragment": "Rh(PF3)3", "formula": "RhP3F9", "face": "Rh(111)", "about": "Part of a network of reactions for the thermal atomic layer deposition of Rh on itself. The slab was cut from the crystal at rev-vdW-DF2's lattice (a = 3.811 Å), and is 6.6 Å thick, with its lowest 50% of atoms held. In rev-vdW-DF2's tests of this slab with Cl, CO and an adatom, a finer k-mesh than the energies' moved an energy of adsorption by up to 0.01 eV (0.6%), a wider cell (where the site was the same) by 0.04 eV (2.1%), and more held layers by 0.06 eV (3.0%), where the percentages are of those energies' mean size. The clean slab has no moment in rev-vdW-DF2, but r²SCAN+rVV10 has a magnetic state that is 3 meV an atom lower, which isn't used.", "method": "Plane-wave PAW DFT. rev-vdW-DF2 made the structures and vibrations, from starts that learned potentials proposed, and r²SCAN+rVV10, optB88-vdW and RPBE are single points on those structures. optB88-vdW is close kin to rev-vdW-DF2, so their agreement shows little, and RPBE has no dispersion, so it binds large fragments too weakly. A star marks what is adsorbed. Each fragment is alone in its cell on a clean face, where a film that grows is crowded and rough. Energies are electronic, with no zero-point energy unless they say so. The slab is Rh100, with its lowest 50 atoms held, in a cell of 1.57 nm² by 25 Å, with a dipole correction. Its k-mesh is 2×2 shifted for structures and 3×3 for energies, which are extrapolated from a Gaussian smearing of 0.2 eV. Each energy had a search for lower electronic states. rev-vdW-DF2's also tested for a magnet, and the other methods have spin only where it found one. Free molecules and solids were relaxed in rev-vdW-DF2 too, in cells and meshes of their own, and each method has one cutoff for them and the slab. Atoms count as bonded within 1.22 times the sum of their covalent radii plus 0.1 Å, and hollows of different stacking aren't told apart. Wavenumbers are with the slab held still, so by the reduced mass the stretch of a bond to one of its atoms is too low, by up to about half where that atom is much the lighter.", "search": "The learned potential PET-MAD relaxed 112 starts, which were made by docking it at random sites. It then tried 96 changes to the lowest. Another learned potential relaxed 144 more starts. DFT relaxed 5 of the proposed structures.", "known_errors": ["Against 9 binding energies of H, O and small molecules on Ru, Rh and Ir, derived from measurements, the mean absolute error was 0.33 eV (29% of the mean size) in rev-vdW-DF2, 0.49 (43%) in r²SCAN+rVV10, 0.33 (29%) in optB88-vdW and 0.29 (25%) in RPBE. In rev-vdW-DF2, all of them were too strong. RPBE's error is mostly that of NH₃ and two alkanes, which it binds too weakly or not at all. In rev-vdW-DF2, 7 differences between them of over 0.2 eV (0.61 on average) were 25% off, and 100% had the right sign. So rev-vdW-DF2 missed our pass mark (0.2 eV and 25%, with differences under 50% off and 85% right in sign). Trends between faces are barely tested. No measured case had a halogen, a precursor or a large ligand, or was on Mo or a compound.", "In all 26 whole reactions that were checked against tabulated enthalpies (of metal halides, carbonyls and RuO₄), all four methods put the way from the gaseous precursor to the film too far uphill, by a mean 1.6 to 1.9 eV a molecule (47% to 57% of the mean size). Their spread doesn't show this error, and how it's shared among the steps is unknown.", "A random 75 early fragments were searched again, about three times as hard and from another seed. In rev-vdW-DF2 that found a state over 0.1 eV lower (3% of a mean formation energy) in 6 of them, by at most 0.8 eV. The larger ones among them had had about 50 to 65 starts on PET-MAD, where later ones have 112."], "first_starts_that_became_something_else_on_PET-MAD": {"Rh(PF2)(PF3)2* + F*": 22, "Rh(PF2)(PF3)* + PF3* + F*": 6, "Rh(PF2)F(PF3)* + PF2* + F*": 6, "Rh(PF3)2* + PF3*": 5, "others": 21}, "formation_energy_eV": {"reaction": "Rh(solid) + 9 HF(g) + 3 PH3(g) → Rh(PF3)3* + 9 H2(g)", "rev-vdW-DF2": -7.78, "r²SCAN+rVV10": -9.09, "optB88-vdW": -8.3, "RPBE": -4.77, "range": "4.32 eV, 58% of their mean size (1.31 eV without RPBE)", "signs": "agree"}, "in_rev-vdW-DF2": {"bonded": "Rh to 3 Rh; P to 1 Rh (×2)", "bonds_to_the_slab_Å": {"Rh1–Rh(s)": [2.46, 2.65, 2.82], "P7–Rh(s)": [2.16], "P11–Rh(s)": [2.24]}, "own_bonds_Å": {"Rh1–P3": 2.17, "F2–P3": 1.58, "P3–F4": 1.58, "P3–F5": 1.58, "F6–P7": 1.6, "P7–F8": 1.58, "P7–F9": 1.59, "Rh1–P11": 2.39, "F10–P11": 1.61, "P11–F12": 1.65, "P11–F13": 1.59}, "bader_charge_e": -0.05, "bader_charges_e": {"Rh1": -0.02, "F2": -0.8, "P3": 2.44, "F4": -0.78, "F5": -0.8, "F6": -0.8, "P7": 2.39, "F8": -0.8, "F9": -0.8, "F10": -0.78, "P11": 2.28, "F12": -0.79, "F13": -0.79}, "work_function_eV": {"clean": 5.42, "with_it": 5.69}, "d_band_centre_of_the_bonded_atoms_when_clean_eV": -1.77, "largest_move_of_a_slab_atom_Å": 0.3, "wavenumbers_cm-1": "27 36 37 44 48 57 58 68 83 100 122 139 156 173 181 188 197 203 214 217 258 313 317 344 353 362 377 483 487 495 621 737 753 783 790 800 817 828 835", "poses_and_their_eV_above_it_on_the_structures_mesh": [["Rh to 3 Rh; P to 1 Rh (×2)", 0.0], ["Rh to 3 Rh", 0.13], ["Rh to 3 Rh; P to 1 Rh", 0.14]], "structure_Å": "Rh1 0.00 0.00 2.10; F2 -2.38 -1.88 3.24; P3 -0.84 -1.54 3.38; F4 -0.79 -1.39 4.95; F5 -0.31 -3.02 3.28; F6 4.40 -1.17 2.74; P7 2.85 -0.99 2.40; F8 2.35 -2.08 3.42; F9 2.66 0.30 3.30; F10 -0.65 2.25 3.48; P11 -1.71 1.64 2.43; F12 -2.58 3.04 2.51; F13 -2.72 0.90 3.41; Rh(s) -0.38 -1.16 -0.03; Rh(s) -1.69 1.26 0.22; Rh(s) 1.02 1.28 0.01; Rh(s) 2.36 -1.08 0.30"}, "doubts": ["Some of these results are doubtful; see the notes after them."], "notes_on_the_results": {"doubts": ["It is 0.13 eV higher in rev-vdW-DF2 in the lowest pose found with no bond past the usual limit.", "In DFT 2 of its 5 starts didn't stay whole, and the lowest of those became Rh(PF3)2* + PF3*, so this minimum may be a high and short-lived one, whose energy is no guide to how strongly the face binds it."]}, "run_times": ["a search for a fragment's poses with the learned potential PET-MAD (113 atoms): 946 s on 16 vCPUs (AMD EPYC).", "relaxations with a learned potential, and not DFT (113 atoms): 33 s on one shared H100.", "rev-vdW-DF2 relaxation of a slab, 6 runs (100 to 113 atoms): 59 to 729 s each on 16 vCPUs (AMD EPYC, Intel Xeon).", "rev-vdW-DF2 single point on a slab, with a search for lower electronic states, 3 runs (100 to 113 atoms): 37 to 1,074 s each on 16 vCPUs (AMD EPYC).", "r²SCAN+rVV10 single point on a slab, with a search for lower electronic states, 2 runs (100 to 113 atoms): 352 to 2,127 s each on 16 vCPUs (AMD EPYC, Intel Xeon).", "optB88-vdW single point on a slab, with a search for lower electronic states, 2 runs (100 to 113 atoms): 75 to 112 s each on 16 vCPUs (AMD EPYC).", "RPBE single point on a slab, with a search for lower electronic states, 2 runs (100 to 113 atoms): 57 to 91 s each on 16 vCPUs (AMD EPYC).", "rev-vdW-DF2 force constants of an adsorbate by finite differences in the DFT code, 3 runs (113 atoms): 789 to 963 s each on 16 vCPUs (AMD EPYC)."]}